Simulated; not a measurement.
{"material": "amorphous Ta₅₇La₃₃Hf₁₀ oxide", "family": "amorphous high-κ oxides", "design": {"base": "Ta", "second": "Hf", "second_percent": 10, "third": "La", "third_percent": 33, "fourth": null, "fourth_percent": 0, "nitrogen": 0}, "nominal_atomic_percent": {"Hf": 3.21, "La": 10.58, "O": 67.95, "Ta": 18.27}, "method": "One cell of this glass, which learned potentials quenched from the melt and DFT then relaxed. One cell's values scatter about the glass's. Springs kept the hot anions from pairing. So fast a quench leaves more disorder than a real glass has, and the composition may really crystallise or unmix. VASP then calculated the cells in r²SCAN+rVV10 at one k-point, without spin. A cell counts as relaxed if no force is over 0.15 eV/Å. A learned potential proposes how the ions follow a strain or a field, and directions in which it slides are pinned. That can leave one cell's modulus a fifth too high. The moduli are Voigt's averages, an upper bound. Neighbours are counted within 1.32 times the cation's usual distance to its three nearest anions, and their means are over the cations. The mean bond length averages each kind of bond's median. The formation energy is from the elements' crystals and molecules, whose runs had their own cutoff and k-meshes, with no correction. The electrons' responses are plain r²SCAN's. The spectrum is of independent electrons on a finer mesh, with the empty bands raised by HSE06's shift. Tauc's line is fitted where α is 30,000 to 200,000 per cm, and no gap is given where it ends well below the cells' lowest transitions. The index is at 633 nm, from ε∞ in a finite field, with that spectrum's dispersion.", "check_against_measurements": {"summary": "Against measurements on dense films and bulk glasses of oxides and oxynitrides, this method's mean error, and its root-mean-square error in a change, were: density 1% low and 5% (45 cases); Young's modulus 18% low and 21% (29 cases); index 1% high and 3% (34 cases); dielectric constant κ 3% low and 37% (76 cases); Tauc gap 13% low and 23% (31 cases, and 1 with no value). Over amorphous materials of all sorts, they were 1% high and 2% for 50 bond lengths, and 1% high and 13% for 53 coordination numbers. No formation energy or thermal conductivity was compared.", "properties": {"density": {"bar": "met", "least_change_taken_as_resolved": "12%"}, "Young's modulus": {"bar": "missed, with an error in a change of 21% (23% among films), against a bar of 11% and 64% for predicting no change", "least_change_taken_as_resolved": "26%"}, "refractive index": {"bar": "missed, with an error in a change of 4.1% among films, against a bar of 3.5% and 19% for predicting no change", "least_change_taken_as_resolved": "7%"}, "dielectric constant κ": {"bar": "missed, with an error in a change of 37% (45% among films), against a bar of 15% and 90% for predicting no change", "least_change_taken_as_resolved": "57%"}, "Tauc gap": {"bar": "missed, with an error in a change of 23%, against a bar of 9% and 39% for predicting no change", "least_change_taken_as_resolved": "26%"}, "mean bond length": {"bar": "missed, with an error in a change of 2.7% among films, against a bar of 2% and 22% for predicting no change", "least_change_taken_as_resolved": "4%"}, "mean coordination number": {"bar": "missed, with an error in a change of 13% (15% among films), against a bar of 10% and 69% for predicting no change", "least_change_taken_as_resolved": "17%"}}}, "known_limit": "In the comparison with measurements, five of nine films with much La or Zr had a calculated κ of 1.6 to 1.8 times the measured one, though two of LaLuO₃ had a third too little. So a rise in κ that comes from adding either may not be real.", "atoms_in_the_cell": {"Hf": 3, "La": 11, "O": 70, "Ta": 19}, "density_g_per_cm3": 7.303, "youngs_modulus_gpa": 87.622, "mean_coordination": 6.242, "mean_bond_length_angstrom": 2.176, "formation_energy_ev_per_atom": -3.366, "static_dielectric_constant": 17.977, "refractive_index": 2.04, "tauc_gap_ev": 5.203, "bulk_modulus_gpa": 71.589, "shear_modulus_gpa": 33.805, "electronic_dielectric_constant": 4.021, "hse06_gap_between_levels_at_gamma_ev": 5.322, "failures": [], "structure_from_the_learned_potential": {"cubic_cell_side_angstrom": 11.503, "positions_angstrom": {"Hf": [[4.183, 0.136, 0.308], [6.716, 1.662, 3.33], [4.785, 4.856, 3.936]], "La": [[6.881, 9.289, 6.365], [0.426, 4.752, 7.862], [8.724, 3.607, 9.471], [9.925, 8.819, 0.826], [2.447, 9.494, 4.096], [5.249, 6.164, 9.381], [0.972, 3.997, 3.999], [0.694, 0.721, 6.657], [6.562, 9.734, 10.31], [7.56, 4.682, 1.486], [10.681, 8.619, 6.846]], "O": [[3.739, 8.38, 2.368], [0.563, 10.571, 2.771], [5.012, 1.274, 4.642], [4.6, 1.591, 1.786], [5.106, 9.479, 4.583], [3.752, 10.98, 2.628], [0.301, 9.978, 5.338], [7.283, 1.996, 8.716], [4.754, 1.844, 7.692], [2.194, 11.204, 0.387], [1.138, 6.101, 9.737], [7.866, 1.888, 1.619], [1.298, 2.123, 0.277], [8.6, 8.421, 7.775], [11.388, 3.075, 6.11], [5.161, 5.724, 1.976], [0.562, 8.275, 0.081], [5.911, 0.623, 10.747], [6.375, 8.238, 2.267], [6.577, 3.365, 10.894], [2.335, 3.641, 8.751], [1.61, 1.556, 2.775], [7.638, 10.808, 8.298], [10.508, 10.734, 8.12], [9.419, 3.982, 0.211], [3.177, 6.228, 4.424], [2.73, 2.151, 6.452], [3.455, 6.988, 11.335], [11.362, 6.058, 4.007], [10.841, 11.074, 0.328], [0.91, 6.88, 6.694], [4.124, 10.467, 9.783], [3.372, 3.356, 3.619], [2.302, 8.599, 8.992], [9.953, 5.897, 8.557], [4.936, 3.934, 8.849], [0.553, 4.511, 1.617], [5.134, 9.917, 0.707], [6.073, 6.152, 4.912], [8.588, 4.102, 6.203], [9.24, 1.179, 10.369], [8.203, 10.546, 0.295], [0.034, 3.455, 10.06], [8.967, 7.151, 5.431], [9.423, 11.181, 2.539], [2.744, 11.053, 7.296], [10.141, 3.378, 3.802], [3.189, 8.461, 6.379], [9.052, 9.988, 5.392], [2.733, 0.24, 4.84], [6.001, 7.5, 11.172], [1.095, 0.995, 8.975], [3.682, 1.78, 10.382], [7.194, 6.323, 7.45], [6.235, 3.625, 3.19], [10.138, 8.617, 3.337], [5.347, 8.491, 8.343], [7.985, 1.694, 4.778], [8.322, 5.41, 3.748], [5.152, 10.734, 7.005], [8.747, 8.12, 10.422], [6.677, 11.185, 2.923], [9.379, 6.595, 1.685], [10.665, 1.797, 1.43], [3.808, 5.879, 7.567], [9.596, 1.732, 7.421], [2.185, 4.605, 6.252], [4.903, 4.0, 5.805], [10.549, 0.812, 4.879], [7.534, 5.611, 9.923]], "Ta": [[0.742, 0.326, 1.348], [8.52, 6.954, 8.989], [9.748, 6.728, 3.518], [2.724, 6.624, 6.213], [1.872, 2.261, 9.951], [5.434, 9.836, 2.798], [7.716, 5.724, 5.683], [4.912, 7.422, 1.235], [1.839, 7.552, 10.505], [9.609, 2.592, 5.335], [4.097, 0.677, 6.315], [9.042, 0.61, 0.83], [9.112, 0.37, 8.59], [11.2, 3.407, 0.493], [5.725, 2.236, 9.702], [10.302, 10.55, 4.118], [3.421, 1.438, 3.298], [3.766, 9.628, 8.188], [3.77, 3.681, 7.229]]}}, "structure_relaxed_by_dft": {"cubic_cell_side_angstrom": 11.461, "positions_angstrom": {"Hf": [[4.163, 0.121, 0.292], [6.688, 1.671, 3.313], [4.77, 4.86, 3.904]], "La": [[6.858, 9.235, 6.34], [0.436, 4.722, 7.824], [8.693, 3.586, 9.417], [9.886, 8.789, 0.849], [2.439, 9.435, 4.069], [5.227, 6.131, 9.357], [0.983, 3.988, 3.967], [0.669, 0.713, 6.643], [6.545, 9.698, 10.258], [7.543, 4.662, 1.46], [10.646, 8.574, 6.845]], "O": [[3.712, 8.349, 2.365], [0.554, 10.521, 2.763], [4.992, 1.276, 4.613], [4.59, 1.601, 1.764], [5.069, 9.467, 4.575], [3.748, 10.952, 2.598], [0.294, 9.93, 5.332], [7.282, 1.943, 8.662], [4.742, 1.829, 7.67], [2.178, 11.181, 0.375], [1.107, 6.065, 9.725], [7.847, 1.915, 1.623], [1.312, 2.143, 0.289], [8.562, 8.4, 7.756], [11.365, 3.078, 6.066], [5.133, 5.695, 1.963], [0.566, 8.254, 0.13], [5.915, 0.599, 10.72], [6.362, 8.196, 2.29], [6.564, 3.336, 10.842], [2.359, 3.637, 8.722], [1.583, 1.561, 2.782], [7.606, 10.749, 8.262], [10.463, 10.693, 8.078], [9.39, 3.975, 0.182], [3.143, 6.214, 4.375], [2.729, 2.141, 6.417], [3.458, 6.954, 11.29], [11.336, 6.047, 4.026], [10.792, 11.045, 0.322], [0.899, 6.848, 6.685], [4.095, 10.441, 9.766], [3.362, 3.359, 3.607], [2.265, 8.573, 8.976], [9.943, 5.909, 8.518], [4.958, 3.913, 8.808], [0.563, 4.542, 1.6], [5.102, 9.846, 0.706], [6.008, 6.176, 4.905], [8.557, 4.091, 6.214], [9.222, 1.184, 10.331], [8.16, 10.505, 0.297], [0.045, 3.431, 9.995], [8.915, 7.125, 5.427], [9.39, 11.143, 2.524], [2.719, 10.998, 7.258], [10.092, 3.386, 3.764], [3.189, 8.424, 6.375], [8.983, 9.961, 5.366], [2.726, 0.226, 4.805], [6.012, 7.463, 11.139], [1.101, 0.972, 8.943], [3.695, 1.777, 10.35], [7.148, 6.32, 7.444], [6.219, 3.63, 3.182], [10.079, 8.58, 3.342], [5.325, 8.445, 8.35], [7.938, 1.705, 4.78], [8.261, 5.385, 3.76], [5.133, 10.685, 7.011], [8.73, 8.096, 10.397], [6.672, 11.149, 2.903], [9.335, 6.553, 1.691], [10.633, 1.806, 1.418], [3.808, 5.845, 7.53], [9.598, 1.735, 7.378], [2.196, 4.582, 6.213], [4.935, 3.978, 5.774], [10.497, 0.82, 4.852], [7.512, 5.571, 9.894]], "Ta": [[0.733, 0.343, 1.355], [8.486, 6.925, 8.963], [9.709, 6.694, 3.53], [2.711, 6.587, 6.177], [1.87, 2.255, 9.912], [5.423, 9.805, 2.785], [7.651, 5.7, 5.665], [4.895, 7.4, 1.223], [1.819, 7.516, 10.491], [9.566, 2.605, 5.312], [4.074, 0.653, 6.285], [9.01, 0.612, 0.824], [9.062, 0.382, 8.552], [11.178, 3.42, 0.479], [5.706, 2.198, 9.654], [10.261, 10.517, 4.112], [3.415, 1.441, 3.277], [3.74, 9.586, 8.164], [3.787, 3.663, 7.191]]}}, "run_times": ["melt and quench on the learned potential PET-MAD-S 1.6 (with VASP's single points, to correct its pressure), 6 runs (96 to 103 atoms): 6,751 to 9,621 s each on 4 vCPUs (AMD EPYC).", "r²SCAN+rVV10 relaxation in VASP, 6 runs (96 to 103 atoms): 753 to 5,496 s each on 16 vCPUs (AMD EPYC, Intel Xeon).", "r²SCAN response to a field in VASP, 4 runs (97 to 103 atoms): 3,032 to 4,993 s each on 16 vCPUs (AMD EPYC).", "r²SCAN+rVV10 force constants in VASP, 4 runs (97 to 103 atoms): 660 to 1,259 s each on 16 vCPUs (AMD EPYC, Intel Xeon).", "r²SCAN+rVV10 elastic constants in VASP, 6 runs (96 to 103 atoms): 1,592 to 2,421 s each on 16 vCPUs (AMD EPYC, Intel Xeon).", "HSE06 levels in VASP, 4 runs (97 to 103 atoms): 248 to 435 s each on 16 vCPUs (AMD EPYC, Intel Xeon).", "r²SCAN optical spectrum in VASP, 4 runs (97 to 103 atoms): 776 to 1,871 s each on 16 vCPUs (AMD EPYC, Intel Xeon)."]}